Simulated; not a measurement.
{"formula": "TaGeSi", "space_group": "P4/nmm", "property": "electric field gradients and quadrupole couplings", "method": {"name": "r²SCAN", "program": "dft", "known_error": "In our tests on 74 crystals, 83 quadrupole couplings of various elements lay typically 10% from the measured ones, and within 25% four times in five, though small ones can be far off."}, "notes": ["The gradients are for atoms at rest. Vzz is the tensor's principal value of largest size. A coupling is the size of eQVzz/h, for the isotope's tabulated quadrupole moment Q (Stone, IAEA, INDC(NDS)-0833, 2021).", "Spin–orbit coupling is left out, which can move the gradients at and beside Ta. In our tests it moved some heavy elements' by next to nothing, and Bi's in Bi₂Se₃ by over half."], "caution": "Some of these results are doubtful; see the notes after them.", "values": {"sites": {"Ta": {"Vzz_1e21_V_per_m2": -14.8, "asymmetry": 0.0, "isotope": "181Ta", "quadrupole_coupling_size_MHz": 1138, "highest_NQR_line_MHz": 244}, "Ge": {"Vzz_1e21_V_per_m2": -3.5, "asymmetry": 0.0, "Vzz_axis": "along c (towards a neighbouring Ta)", "isotope": "73Ge", "quadrupole_coupling_size_MHz": 16.6, "highest_NQR_line_MHz": 2.77}, "Si": {"Vzz_1e21_V_per_m2": -4.61, "asymmetry": 0.0}}}, "structure": {"origin_choice": 2, "cell": {"a": 3.452, "c": 8.089}, "sites": [["Ta", "2c", 0.25, 0.25, 0.2482], ["Ge", "2c", 0.25, 0.25, 0.5939], ["Si", "2a", 0.75, 0.25, 0]], "relaxed_in": "r²SCAN", "starting_structure": "a calculated one from the Alexandria database"}, "ground_state": {"method": "r²SCAN", "program": "dft", "energy_above_hull_meV_per_atom": 94, "magnetic_order": "none"}, "notes_on_the_results": {"notes": ["By Löwdin's projections, Ge's p orbital along the axis of Vzz holds 0.98 electrons, and the two across it 0.91 each on average. These counts move charge from anions to cations, so they compare only between sites with like neighbours, and to about 0.03 electron. In our tests an imbalance of under 0.2 electron followed the gradient poorly.", "At Ta and Si, a coarser mesh of k-points may change the gradient by up to a quarter, or by 0.04 × 10²¹ V/m² where it is small.", "The remaining notes are on the crystal's structure and ground state.", "Another structure of this formula, one from the Materials Project in space group P3_212, lies 10 meV per atom below the crystal."]}, "run_times": {"this_property": ["r²SCAN single point with electric field gradients (6 atoms, 4,046 k-points): 10 s on 16 vCPUs (AMD EPYC).", "r²SCAN single point with electric field gradients (6 atoms, 1,960 k-points): 17 s on 4 vCPUs (AMD EPYC).", "r²SCAN single point (6 atoms, 864 k-points): 12 s on 4 vCPUs (AMD EPYC).", "Together these used 4.6 vCPU-minutes."]}}